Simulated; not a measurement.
{"formula": "Ag2PdCr2S6", "space_group": "C2/m", "property": "effective masses", "method": {"name": "r²SCAN without spin–orbit coupling or phonons, as the bare bands' conductivity masses, averaged over each edge's carriers at 300 K", "program": "The DFT code and BoltzTraP2 26.3.1", "known_error": "We have no test on magnets, whose masses depend strongly on the functional."}, "notes": ["A carrier's mass is the harmonic mean over directions.", "The distance to the next band is the least at one k-point, among the states within 0.1 eV of the edge.", "The moments are held in their order, which a real crystal may have lost at 300 K. Another order, even of nearly the same energy, can halve or double a heavy mass.", "The remaining notes are on the crystal's structure and ground state.", "r²SCAN can choose the wrong magnetic order, or give one to a crystal that really has none."], "caution": "The crystal's structure or ground state is in some doubt; see the notes after the results.", "values": {"electron_mass_mₑ": 1.4, "electron_masses_by_direction_mₑ": {"at 12° from c": 0.97, "at 12° from the normal to the bc plane": 1.3, "along b": 3.0}, "electron_density_of_states_mass_mₑ": 3.0, "effective_density_of_conduction_states_at_300_K_per_cm3": 1.3e+20, "distance_to_the_next_conduction_band_of_its_spin_eV": 0.0, "hole_mass_mₑ": 2.1, "hole_masses_by_direction_mₑ": {"along b": 1.5, "at 5° from a": 2.3, "at 5° from the normal to the ab plane": 3.4}, "hole_density_of_states_mass_mₑ": 2.7, "effective_density_of_valence_states_at_300_K_per_cm3": 1.1e+20, "distance_to_the_next_valence_band_of_its_spin_eV": 0.03}, "structure": {"cell": {"a": 6.089, "b": 10.389, "c": 7.16, "beta": 96.99}, "sites": [["Ag", "4g", 0, 0.1507, 0], ["Pd", "2c", 0, 0, 0.5], ["Cr", "4h", 0, 0.3426, 0.5], ["S", "4i", 0.3542, 0, 0.6917], ["S", "8j", 0.1403, 0.1678, 0.3223]], "relaxed_in": "r²SCAN", "starting_structure": "a calculated one from the Alexandria database"}, "ground_state": {"method": "r²SCAN", "program": "dft", "energy_above_hull_meV_per_atom": 52, "magnetic_order": "antiferromagnetic"}, "notes_on_the_results": {"notes": ["The magnetic cell is twice as large as the crystal's primitive cell. That folds the bands, so the next band can be the same one, brought from another wavevector.", "The remaining notes are on the crystal's structure and ground state.", "Without a U, the gap in r²SCAN of a compound with moments on an open d shell can be several times too narrow."]}, "run_times": {"this_property": ["r²SCAN single point with band energies, 6 runs (22 atoms, 96 k-points, spin-polarised): from 35 s (bands at 42 k-points) to 1.8 min (bands at 320 k-points) on 16 vCPUs (AMD EPYC), summing to 7.6 min.", "BoltzTraP2, band interpolation and Boltzmann transport (22 atoms, 14 bands, 538 irreducible k-points): 8 s on 4 vCPUs (Intel Xeon).", "Together these used 2.0 vCPU-hours."]}}